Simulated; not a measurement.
{"formula": "Rb2KVS4", "space_group": "Pmmn", "property": "refractive index and optical absorption", "method": {"name": "r²SCAN+rVV10 by independent particles, moved to HSE06's gap, without excitons, local fields, phonons or spin–orbit coupling", "program": "dft", "known_error": "In our tests on 54 crystals with direct gaps over 1.2 eV, it missed the refractive index measured below the gap by 3% on average, while Abbe numbers were about a quarter too high, and absorption near the edge was often only half the measured."}, "notes": ["The onsets share the error of HSE06's gap. We have no test on such crystals, and in our tests on other compounds of early transition metals HSE06 was usually wider than the measured gap, mostly an edge of absorption, by 0.4 to 1.0 eV.", "The remaining notes are on the crystal's structure and ground state.", "The gap in r²SCAN+rVV10 is typically 20 to 30% too narrow, by our tests."], "structure": {"origin_choice": 2, "cell": {"a": 6.718, "b": 10.203, "c": 6.993}, "sites": [["Rb", "4e", 0.25, 0.0032, 0.1886], ["K", "2a", 0.25, 0.25, 0.6169], ["V", "2b", 0.25, 0.75, 0.8126], ["S", "4e", 0.25, 0.5727, 0.6455], ["S", "4f", 0.4971, 0.25, 0.0017]], "relaxed_in": "r²SCAN+rVV10", "starting_structure": "a calculated one from the Alexandria database"}, "values": {"refractive_index_at_long_wavelengths": 2.13, "electronic_permittivity": 4.55, "refractive_index_at_589_nm": 2.39, "refractive_index_at_589_nm_by_polarisation": {"along a": 2.5, "along b": 2.34, "along c": 2.31}, "birefringence_at_long_wavelengths": 0.072, "birefringence_at_589_nm": 0.195, "abbe_number": null, "onset_of_direct_absorption_at_1_per_μm_eV": 2.54, "onset_above_band_gap_eV": 0.24, "onset_of_direct_absorption_at_10_per_μm_eV": 2.62, "direct_absorption_at_589_nm_per_μm": 0, "efficiency_of_an_ideal_solar_cell_0.5_μm_thick_by_direct_absorption_percent": 11.0}, "ground_state": {"method": "r²SCAN+rVV10", "program": "dft", "energy_above_hull_meV_per_atom": 56, "magnetic_order": "none"}, "notes_on_the_results": {"notes": ["Every transition is moved up by 0.73 eV, which makes the least direct gap 2.31 eV, as in HSE06. That is also its band gap.", "The transition across r²SCAN+rVV10's least direct gap, at Γ, is forbidden or nearly so: its Kane energy 2|p|²/m is under 0.01 eV. The first transition at that point whose mean Kane energy is 1 eV or more lies 1.90 eV higher.", "Some polarisation reaches 1 per μm at 2.51 eV, and at 2.75 eV all of them do, a spread of 0.25 eV. By axis, it is first reached at 2.51 eV along a, 2.57 eV along b and 2.75 eV along c.", "Up to 9 eV, the mean ε₂, smoothed by 0.1 eV, has peaks of 4.2 at 3.0 eV, 5.3 at 4.1 eV, 3.9 at 5.4 eV and 3.9 at 6.0 eV.", "The mean index rises by 0.5669 from 656 to 486 nm, for an Abbe number of 2.4, which doesn't count, since the crystal absorbs at or near those wavelengths.", "Sunlight (AM1.5G) offers 8.8 mA/cm² above the band gap of 2.31 eV, of which a film 500 nm thick on a mirror, with no reflection at its front, absorbs 6.0. With only the radiative loss of a perfect absorber with that gap, a film's efficiency would be 11.0%."]}, "run_times": {"this_property": ["HSE06 single point with band energies (16 atoms, 24 k-points, bands at 5 k-points): 25 s on 16 vCPUs (Intel Xeon).", "r²SCAN+rVV10 single point with independent-particle optics (16 atoms, 36 k-points, 18-point k-mesh for the optics, 158 bands, k·p interpolation between the k-points): 1.8 min on 4 vCPUs (Intel Xeon).", "r²SCAN+rVV10 single point with independent-particle optics (16 atoms, 36 k-points, 1 k-point for the optics, 41 empty bands): 59 s on 4 vCPUs (Intel Xeon).", "Together these used 18 vCPU-minutes."]}}